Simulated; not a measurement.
{"series": "Ions by the loss of NEt2 from Si(NEt2)X2, in the gas", "what_changes": "the ligand X", "about": "These values are gathered from the members' own records, and the series may have further members that aren't given here. A pair of members is compared in the methods that have both. The methods disagree on it if two put it in opposite orders, each by more than any stated margin, and it's otherwise too close to tell if one is within that margin. Signs are counted likewise. A percentage is null where the mean size is within the margin. Agreement between methods doesn't show that they're right.", "quantities": [{"quantity": "the threshold at 0 K of dissociative attachment, with the electron on what is lost, in eV", "methods_and_checks": ["A threshold is the least energy that an electron has to bring for the parts at rest, with no barrier or resonance calculated, and a negative one means that the step gives out energy. Single points in PySCF, in a triple-zeta basis with diffuse functions (quadruple zeta for CCSD(T)), on ωB97X-D3(BJ) structures, with a shared spin–orbit shift and, unless the value is vertical, zero-point energy. A member may never have been made. Each ion has the lowest form that any start reached. Other isomers weren't searched for, and may lie lower. Thresholds of attachment aren't checked against measurements."], "members": [{"member": "e⁻ + SiH2(NEt2) → SiH2 + NEt2⁻ (X = H)", "ωB97M-V": 2.14, "PBE0-D3(BJ)": 2.44, "r²SCAN-D4": 2.44, "B2GP-PLYP-D3(BJ)": 2.35, "CCSD(T)": 2.2}, {"member": "e⁻ + SiMe2(NEt2) → SiMe2 + NEt2⁻ (X = Me)", "ωB97M-V": 2.07, "PBE0-D3(BJ)": 2.35, "r²SCAN-D4": 2.33, "B2GP-PLYP-D3(BJ)": 2.27, "CCSD(T)": 2.16}, {"member": "e⁻ + SiF2(NEt2) → SiF2 + NEt2⁻ (X = F)", "ωB97M-V": 1.16, "PBE0-D3(BJ)": 1.5, "r²SCAN-D4": 1.52, "B2GP-PLYP-D3(BJ)": 1.41, "CCSD(T)": 1.29}, {"member": "e⁻ + SiCl2(NEt2) → SiCl2 + NEt2⁻ (X = Cl)", "ωB97M-V": 1.43, "PBE0-D3(BJ)": 1.72, "r²SCAN-D4": 1.7, "B2GP-PLYP-D3(BJ)": 1.66, "CCSD(T)": 1.55}, {"member": "e⁻ + Si(NEt2)(OMe)2 → Si(OMe)2 + NEt2⁻ (X = OMe, methoxo)", "ωB97M-V": 1.07, "PBE0-D3(BJ)": 1.35, "r²SCAN-D4": 1.35, "B2GP-PLYP-D3(BJ)": 1.27}], "agreement": {"margin": 0.05, "all methods": {"on_each_member's_sign": {"agree": 5, "disagree": 0}, "on_each_pair's_order": {"agree": 9, "disagree": 0, "too_close_to_tell": 1}}, "PBE0-D3(BJ) against ωB97M-V": {"on_each_member's_sign": {"agree": 5, "disagree": 0}, "on_each_pair's_order": {"agree": 10, "disagree": 0}, "mean_difference": 0.298, "mean_absolute_difference_as_percent_of_the_mean_size": 18.9, "mean_absolute_difference_in_changes_between_members_as_percent_of_their_mean_size": 4.6}, "r²SCAN-D4 against ωB97M-V": {"on_each_member's_sign": {"agree": 5, "disagree": 0}, "on_each_pair's_order": {"agree": 10, "disagree": 0}, "mean_difference": 0.294, "mean_absolute_difference_as_percent_of_the_mean_size": 18.7, "mean_absolute_difference_in_changes_between_members_as_percent_of_their_mean_size": 7.5}, "B2GP-PLYP-D3(BJ) against ωB97M-V": {"on_each_member's_sign": {"agree": 5, "disagree": 0}, "on_each_pair's_order": {"agree": 10, "disagree": 0}, "mean_difference": 0.218, "mean_absolute_difference_as_percent_of_the_mean_size": 13.9, "mean_absolute_difference_in_changes_between_members_as_percent_of_their_mean_size": 4.3}, "CCSD(T) against ωB97M-V": {"on_each_member's_sign": {"agree": 4, "disagree": 0}, "on_each_pair's_order": {"agree": 5, "disagree": 0, "too_close_to_tell": 1}, "mean_difference": 0.1, "mean_absolute_difference_as_percent_of_the_mean_size": 5.9, "mean_absolute_difference_in_changes_between_members_as_percent_of_their_mean_size": 6.7}}}, {"quantity": "the threshold at 0 K of dissociative ionisation, in eV", "methods_and_checks": ["A threshold is the least energy that an electron has to bring for the parts at rest, with no barrier or resonance calculated, and a negative one means that the step gives out energy. Single points in PySCF, in a triple-zeta basis with diffuse functions (quadruple zeta for CCSD(T)), on ωB97X-D3(BJ) structures, with a shared spin–orbit shift and, unless the value is vertical, zero-point energy. A member may never have been made. Each ion has the lowest form that any start reached. Other isomers weren't searched for, and may lie lower. The check that follows covers only the members that are marked as within it. On 16 measured thresholds of dissociative ionisation (of halomethanes, three hydrides and three carbonyls), ωB97M-V is off by a mean of 0.25 eV (2.1%), which passes the limit of 3% that was set beforehand, as do its trends."], "members": [{"member": "e⁻ + SiH2(NEt2) → SiH2⁺ + NEt2 + 2 e⁻ (X = H)", "ωB97M-V": 11.85, "PBE0-D3(BJ)": 11.95, "r²SCAN-D4": 11.91, "B2GP-PLYP-D3(BJ)": 11.92, "CCSD(T)": 12.04}, {"member": "e⁻ + SiMe2(NEt2) → SiMe2⁺ + NEt2 + 2 e⁻ (X = Me)", "ωB97M-V": 10.48, "PBE0-D3(BJ)": 10.49, "r²SCAN-D4": 10.41, "B2GP-PLYP-D3(BJ)": 10.58, "CCSD(T)": 10.74}, {"member": "e⁻ + SiF2(NEt2) → SiF2⁺ + NEt2 + 2 e⁻ (X = F)", "ωB97M-V": 12.61, "PBE0-D3(BJ)": 12.69, "r²SCAN-D4": 12.57, "B2GP-PLYP-D3(BJ)": 12.72, "CCSD(T)": 12.79}, {"member": "e⁻ + SiCl2(NEt2) → SiCl2⁺ + NEt2 + 2 e⁻ (X = Cl)", "ωB97M-V": 11.72, "PBE0-D3(BJ)": 11.76, "r²SCAN-D4": 11.63, "B2GP-PLYP-D3(BJ)": 11.83, "CCSD(T)": 11.91}, {"member": "e⁻ + Si(NEt2)(OMe)2 → Si(OMe)2⁺ + NEt2 + 2 e⁻ (X = OMe, methoxo)", "ωB97M-V": 10.33, "PBE0-D3(BJ)": 10.35, "r²SCAN-D4": 10.23, "B2GP-PLYP-D3(BJ)": 10.36}], "agreement": {"margin": 0.05, "all methods": {"on_each_member's_sign": {"agree": 5, "disagree": 0}, "on_each_pair's_order": {"agree": 10, "disagree": 0}}, "PBE0-D3(BJ) against ωB97M-V": {"on_each_member's_sign": {"agree": 5, "disagree": 0}, "on_each_pair's_order": {"agree": 10, "disagree": 0}, "mean_difference": 0.05, "mean_absolute_difference_as_percent_of_the_mean_size": 0.4, "mean_absolute_difference_in_changes_between_members_as_percent_of_their_mean_size": 4.0}, "r²SCAN-D4 against ωB97M-V": {"on_each_member's_sign": {"agree": 5, "disagree": 0}, "on_each_pair's_order": {"agree": 10, "disagree": 0}, "mean_difference": -0.048, "mean_absolute_difference_as_percent_of_the_mean_size": 0.6, "mean_absolute_difference_in_changes_between_members_as_percent_of_their_mean_size": 6.2}, "B2GP-PLYP-D3(BJ) against ωB97M-V": {"on_each_member's_sign": {"agree": 5, "disagree": 0}, "on_each_pair's_order": {"agree": 10, "disagree": 0}, "mean_difference": 0.084, "mean_absolute_difference_as_percent_of_the_mean_size": 0.7, "mean_absolute_difference_in_changes_between_members_as_percent_of_their_mean_size": 3.4}, "CCSD(T) against ωB97M-V": {"on_each_member's_sign": {"agree": 4, "disagree": 0}, "on_each_pair's_order": {"agree": 6, "disagree": 0}, "mean_difference": 0.205, "mean_absolute_difference_as_percent_of_the_mean_size": 1.8, "mean_absolute_difference_in_changes_between_members_as_percent_of_their_mean_size": 3.7}}}, {"quantity": "the threshold at 0 K of dissociative attachment, with the electron on what remains, in eV", "methods_and_checks": ["A threshold is the least energy that an electron has to bring for the parts at rest, with no barrier or resonance calculated, and a negative one means that the step gives out energy. Single points in PySCF, in a triple-zeta basis with diffuse functions (quadruple zeta for CCSD(T)), on ωB97X-D3(BJ) structures, with a shared spin–orbit shift and, unless the value is vertical, zero-point energy. A member may never have been made. Each ion has the lowest form that any start reached. Other isomers weren't searched for, and may lie lower. Thresholds of attachment aren't checked against measurements."], "members": [{"member": "e⁻ + SiH2(NEt2) → SiH2⁻ + NEt2 (X = H)", "ωB97M-V": 1.83, "PBE0-D3(BJ)": 1.78, "r²SCAN-D4": 1.66, "B2GP-PLYP-D3(BJ)": 1.99, "CCSD(T)": 1.86}, {"member": "e⁻ + SiMe2(NEt2) → SiMe2⁻ + NEt2 (X = Me)", "ωB97M-V": 2.41, "PBE0-D3(BJ)": 2.38, "r²SCAN-D4": 2.27, "B2GP-PLYP-D3(BJ)": 2.53, "CCSD(T)": 2.45}, {"member": "e⁻ + SiF2(NEt2) → SiF2⁻ + NEt2 (X = F)", "ωB97M-V": 1.61, "PBE0-D3(BJ)": 1.63, "r²SCAN-D4": 1.63, "B2GP-PLYP-D3(BJ)": 1.81, "CCSD(T)": 1.78}, {"member": "e⁻ + SiCl2(NEt2) → SiCl2⁻ + NEt2 (X = Cl)", "ωB97M-V": 1.02, "PBE0-D3(BJ)": 1.0, "r²SCAN-D4": 0.96, "B2GP-PLYP-D3(BJ)": 1.17, "CCSD(T)": 1.12}], "agreement": {"margin": 0.05, "all methods": {"on_each_member's_sign": {"agree": 4, "disagree": 0}, "on_each_pair's_order": {"agree": 5, "disagree": 0, "too_close_to_tell": 1}}, "PBE0-D3(BJ) against ωB97M-V": {"on_each_member's_sign": {"agree": 4, "disagree": 0}, "on_each_pair's_order": {"agree": 6, "disagree": 0}, "mean_difference": -0.02, "mean_absolute_difference_as_percent_of_the_mean_size": 1.7, "mean_absolute_difference_in_changes_between_members_as_percent_of_their_mean_size": 5.0}, "r²SCAN-D4 against ωB97M-V": {"on_each_member's_sign": {"agree": 4, "disagree": 0}, "on_each_pair's_order": {"agree": 5, "disagree": 0, "too_close_to_tell": 1}, "mean_difference": -0.0875, "mean_absolute_difference_as_percent_of_the_mean_size": 5.7, "mean_absolute_difference_in_changes_between_members_as_percent_of_their_mean_size": 14.8}, "B2GP-PLYP-D3(BJ) against ωB97M-V": {"on_each_member's_sign": {"agree": 4, "disagree": 0}, "on_each_pair's_order": {"agree": 6, "disagree": 0}, "mean_difference": 0.157, "mean_absolute_difference_as_percent_of_the_mean_size": 9.2, "mean_absolute_difference_in_changes_between_members_as_percent_of_their_mean_size": 5.7}, "CCSD(T) against ωB97M-V": {"on_each_member's_sign": {"agree": 4, "disagree": 0}, "on_each_pair's_order": {"agree": 6, "disagree": 0}, "mean_difference": 0.085, "mean_absolute_difference_as_percent_of_the_mean_size": 4.9, "mean_absolute_difference_in_changes_between_members_as_percent_of_their_mean_size": 10.9}}}]}